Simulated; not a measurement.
{"material": "I4/mmm In(101) on P3₂21 CaIr₂P₂(0001)", "family": "metals on semiconductors and insulators", "design": {"substrate": "CaIr2P2", "film": "In", "fit": 1}, "method": "One abrupt interface between two stoichiometric slabs in vacuum, at 0 K, with the film strained to the substrate. Indices are on the axes of each space group's standard setting. Each crystal was relaxed beforehand in r²SCAN+rVV10 in VASP. The learned potential PET-MAD ranked its faces and endings, and with D3 chose the arrangement, and but for magnetic metals and some other magnets set the film's thinning and inner displacements and each slab's far face, which DFT holds as they are. r²SCAN+rVV10 in our DFT code (PAW, 480 eV, dipole correction) relaxed up to 6 Å on each side of the interface, and the same atoms of each slab alone, for up to three pairs of endings. The values are those of the pair with the highest work of separation less the cost of its two cuts, which is the potential's less what the bare slabs gain in DFT. Band edges are those of the unstrained bulk crystals in HSE06, plus any spin–orbit shift from r²SCAN in VASP, lined up by the atoms' potentials in each slab's middle, and followed to the interface along any field there.", "check_against_measurements": {"summary": "The barriers were compared with published measurements on 249 pairs, whatever face was measured and with a pair's two barriers related by its measured gap, and were 0.45 eV off for electrons and 0.53 for holes (root mean square), with the largest misses on wide gaps. Their differences between two substrates under one metal beat predicting none, though for electrons only narrowly without the gaps of over 5 eV, but those between two metals on one substrate didn't: they were 0.44 eV off against 0.38, though 70% of those measured at 0.2 eV or more had the right sign. The works were compared with those of 62 pairs, mostly from liquid drops on ceramics or glass and then raised by 28% (the median by which the solid metals' calculated surface energies exceed their liquids' measured surface tensions), and were 0.76 J/m² too high on average, most of all on nitrides, SiC and diamond, and their differences were worse than predicting none (1.04 against 0.54 J/m²). The dipole is unchecked. Where two metals' barriers were calculated to differ by 0.65 eV or more, the measured difference was typically a third of that, so a ranking of metals is the calculation's, and may not hold in real contacts. The 25 electron barriers that were calculated at 0.6 eV or less, with 1.5 eV or more for holes, were 0.5 eV too low on average. About a fifth of the library was added after this comparison: most of its magnets, ordered alloys and semimetals, every crystal of over 24 atoms, and those with Pr, Nd or a noble gas. Eleven electron barriers with those metals, seven of them Cr's, were then 0.77 eV off, or 0.43 without Cr on BN, which was 2.2 eV too low. Three more were stopped unfinished.", "properties": {"electron barrier": {"bar": "missed, with an error in a change of substrate of 0.63 eV, against a bar of 0.40 and 1.31 for predicting no change", "least_change_taken_as_resolved": "0.65 eV"}, "hole barrier": {"bar": "missed, with an error in a change of substrate of 0.80 eV, against a bar of 0.40 and 1.71 for predicting no change", "least_change_taken_as_resolved": "0.8 eV"}}, "failed": {"a barrier's change between two metals on one substrate": "an error of 0.44 eV, against a bar of 0.40 and 0.38 for predicting no change", "work of separation": "an error in a change of 1.04 J/m², against a bar of 0.45 and 0.54 for predicting no change"}}, "warnings": ["Nothing tests how far the two crystals would react in time, or whether this interface could be grown. Other faces, endings or oxygen contents can give very different values."], "caution": "Some of these results are doubtful; see the notes after them.", "substrate": {"formula": "CaIr2P2", "space_group": "P3_221", "face": "(0001)", "cells_in_the_ending": 2, "outer_planes_before_relaxing": "Ir, P₂ at 0.9 Å, Ca₂Ir₂ at 1.2 Å, P₂ at 1.5 Å", "on_the_relaxed_bare_face": "each element's outermost atom lies at a depth of 0.0 Å for Ir, 0.5 Å for P and 0.8 Å for Ca", "hse06_gap_eV": 0.67, "r2scan_rvv10_gap_without_spin_orbit_coupling_eV": 0.55, "spin_orbit_coupling_included": true, "bare_ionisation_energy_eV": 4.54, "bare_electron_affinity_eV": 3.87}, "film": {"formula": "In", "space_group": "I4/mmm", "face": "(101)", "cells_in_the_ending": 1, "outer_planes_before_relaxing": "In, In at 2.7 Å", "note": "The lattice lengths are the unstrained crystal's, and the bare levels the strained film's.", "bare_work_function_eV": 4.0}, "fit": "8 cells of In(101) on 2 of CaIr₂P₂(0001), with [010] along [2-1-10], in 75.2 Å² and 160 atoms; the film is strained by −0.4% and −1.0% in the plane and +1.3% along its normal", "values": {"electron_barrier_eV": 0.4, "hole_barrier_eV": 0.28, "work_of_separation_J_per_m2": 1.65, "shortest_distance_across_A": 2.7, "interface_dipole_eV": -0.27}, "standard_errors": {}, "definitions": {"electron_barrier_eV": "The substrate's conduction edge less the Fermi level.", "hole_barrier_eV": "The Fermi level less the substrate's valence edge.", "work_of_separation_J_per_m2": "The energy to part the interface into two relaxed slabs, with the film still strained.", "shortest_distance_across_A": "The shortest distance between an atom of the substrate and one of the film.", "interface_dipole_eV": "How far joining raises the film's levels against the substrate's, from where a common vacuum level puts them."}, "search": ["the learned potential PET-MAD, with D3's dispersion, relaxed 32 placings, and has a work of separation of 1.70 J/m² for this one", "CaIr₂P₂(0001) is made neutral by a partly filled outer plane, and ends, before relaxing and in 2 cells of its face, in Ir, P₂ at 0.9 Å, Ca₂Ir₂ at 1.2 Å, P₂ at 1.5 Å"], "other_endings": [], "bonding": "shortest distance across 2.70 Å (In–Ir, the film's atom first); contacts within 1.17 times their covalent radii and 0.7 Å of both atoms' shortest: In–Ir 9.3 per nm² at 2.70–3.06 Å, In–P 5.3 per nm² at 2.73–2.86 Å, In–Ca 4.0 per nm² at 3.21–3.38 Å", "structure": {"cell_A": [[-3.295, 5.707, 0.0], [-9.884, -5.707, 0.0], [0.0, 0.0, 53.76]], "symbols": "Ir P P Ca Ir Ca Ir P P Ir Ir P P Ca Ir Ca Ir P P Ir Ir P P Ca Ir Ca Ir P P Ir Ir P P Ca Ir Ca Ir P P Ir Ir P P Ca Ir Ca Ir P P Ir Ir P P Ca Ir Ca Ir P P Ir Ir P P Ca Ir Ca Ir P P Ir Ir P P Ca Ir Ca Ir P P Ir Ir P P Ca Ir Ca Ir P P Ir Ir P P Ca Ir Ca Ir P P Ir Ir P P Ca Ir Ca Ir P P Ir Ir P P Ca Ir Ca Ir P P Ir In In In In In In In In In In In In In In In In In In In In In In In In In In In In In In In In In In In In In In In In", "substrate_atoms": 120, "positions_from_the_learned_potential_A": [[-11.1, -2.97, 6.92], [-1.88, 0.64, 7.24], [-8.31, 1.04, 7.25], [-4.44, 3.36, 7.65], [-6.18, 0.77, 7.74], [-8.02, -2.19, 7.66], [-9.51, -4.88, 7.74], [-5.22, -1.33, 7.77], [-11.65, -1.13, 7.88], [-3.43, -0.13, 8.73], [-9.87, 0.21, 8.7], [-5.03, 1.24, 9.65], [-8.36, -4.42, 9.66], [-1.34, 2.25, 9.93], [-12.7, -0.79, 9.99], [-7.81, 2.36, 9.95], [-6.11, -0.82, 9.98], [-1.86, -0.68, 10.23], [-8.45, -0.6, 10.22], [-4.87, 2.91, 11.12], [-8.22, -2.73, 11.12], [-2.93, 3.77, 12.0], [-6.23, -1.94, 12.0], [-3.98, 0.0, 12.3], [-0.9, 0.0, 12.3], [-10.57, 0.0, 12.3], [-7.49, 0.0, 12.3], [-6.23, 1.94, 12.6], [-9.52, -3.77, 12.6], [-11.48, -2.94, 13.47], [-8.19, 2.76, 13.47], [-1.86, 0.66, 14.34], [-8.45, 0.66, 14.34], [-4.6, 3.45, 14.65], [-6.14, 0.78, 14.65], [-7.89, -2.26, 14.65], [-9.44, -4.93, 14.65], [-5.09, -1.28, 14.95], [-11.68, -1.28, 14.95], [-3.4, -0.0, 15.82], [-9.99, 0.0, 15.82], [-5.09, 1.28, 16.69], [-8.39, -4.43, 16.69], [-11.19, -3.45, 16.99], [-12.73, -0.78, 16.99], [-7.89, 2.26, 16.99], [-6.14, -0.78, 16.99], [-1.86, -0.66, 17.29], [-8.45, -0.66, 17.29], [-4.89, 2.94, 18.17], [-8.19, -2.76, 18.17], [-2.93, 3.77, 19.04], [-6.23, -1.94, 19.04], [-3.98, 0.0, 19.34], [-0.9, 0.0, 19.34], [-10.57, 0.0, 19.34], [-7.49, 0.0, 19.34], [-6.23, 1.94, 19.64], [-9.52, -3.77, 19.64], [-11.48, -2.94, 20.51], [-8.19, 2.76, 20.51], [-1.86, 0.66, 21.38], [-8.45, 0.66, 21.38], [-4.6, 3.45, 21.69], [-6.14, 0.78, 21.69], [-7.89, -2.26, 21.69], [-9.44, -4.93, 21.69], [-5.09, -1.28, 21.99], [-11.68, -1.28, 21.99], [-3.4, -0.0, 22.86], [-9.99, 0.0, 22.86], [-5.09, 1.28, 23.73], [-8.39, -4.43, 23.73], [-11.19, -3.45, 24.03], [-12.73, -0.78, 24.03], [-7.89, 2.26, 24.03], [-6.14, -0.78, 24.03], [-1.86, -0.66, 24.33], [-8.45, -0.66, 24.33], [-4.89, 2.94, 25.21], [-8.19, -2.76, 25.21], [-2.93, 3.77, 26.08], [-6.23, -1.94, 26.08], [-3.98, 0.0, 26.38], [-0.9, 0.0, 26.38], [-10.57, 0.0, 26.38], [-7.49, 0.0, 26.38], [-6.23, 1.94, 26.68], [-9.52, -3.77, 26.68], [-11.48, -2.94, 27.55], [-8.19, 2.76, 27.55], [-1.86, 0.66, 28.43], [-8.45, 0.66, 28.43], [-4.6, 3.45, 28.73], [-6.14, 0.78, 28.73], [-7.89, -2.26, 28.73], [-9.44, -4.93, 28.73], [-5.09, -1.29, 29.02], [-11.69, -1.29, 29.04], [-3.38, -0.04, 29.92], [-10.02, 0.06, 29.88], [-5.08, 1.27, 30.79], [-8.46, -4.39, 30.78], [-1.4, 2.2, 31.12], [-2.85, 4.92, 31.09], [-7.86, 2.27, 31.09], [-6.14, -0.83, 31.04], [-1.85, -0.69, 31.41], [-8.44, -0.62, 31.3], [-4.82, 2.94, 32.25], [-8.34, -2.69, 32.21], [-2.79, 3.79, 33.18], [-6.34, -2.05, 33.16], [-4.08, -0.28, 33.27], [-0.9, -0.08, 33.5], [-10.45, 0.2, 33.24], [-7.44, -0.03, 33.31], [-6.25, 1.89, 33.74], [-9.55, -3.78, 33.83], [-8.37, 2.43, 34.46], [-3.32, 5.14, 46.84], [-1.7, 0.37, 44.11], [-9.96, -4.4, 41.44], [-3.32, 5.01, 38.7], [-5.18, 4.44, 35.81], [-8.26, 2.28, 46.84], [-6.64, -2.49, 44.11], [-5.01, -1.54, 41.44], [-8.37, 2.34, 38.8], [-7.97, 0.02, 35.97], [-3.32, -0.57, 46.84], [-4.99, 0.37, 44.11], [-3.37, 1.31, 41.44], [-3.19, -0.5, 38.79], [-4.83, -1.45, 36.39], [-1.67, 2.28, 46.84], [-3.34, 3.22, 44.11], [-11.6, -1.54, 41.44], [-1.8, 2.21, 38.24], [-2.26, 1.85, 34.96], [-8.26, -3.42, 46.84], [-9.93, -2.49, 44.11], [-8.31, -1.54, 41.44], [-8.52, -3.45, 38.79], [-12.28, -0.26, 35.86], [-6.62, -0.57, 46.84], [-8.28, 0.37, 44.11], [-6.66, 1.31, 41.44], [-6.75, -0.52, 38.71], [-7.19, -3.58, 36.1], [-4.97, 2.28, 46.84], [-6.64, 3.22, 44.11], [-5.01, 4.16, 41.44], [-5.04, 2.26, 38.91], [-4.95, 1.5, 36.08], [-9.91, -0.57, 46.84], [-11.58, 0.37, 44.11], [-9.96, 1.31, 41.44], [-9.99, -0.49, 38.79], [-9.92, -2.18, 36.04]], "relaxed_positions_A": [[-11.1, -2.97, 6.92], [-1.88, 0.64, 7.24], [-8.31, 1.04, 7.25], [-4.44, 3.36, 7.65], [-6.18, 0.77, 7.74], [-8.02, -2.19, 7.66], [-9.51, -4.88, 7.74], [-5.22, -1.33, 7.77], [-11.65, -1.13, 7.88], [-3.43, -0.13, 8.73], [-9.87, 0.21, 8.7], [-5.03, 1.24, 9.65], [-8.36, -4.42, 9.66], [-1.34, 2.25, 9.93], [-12.7, -0.79, 9.99], [-7.81, 2.36, 9.95], [-6.11, -0.82, 9.98], [-1.86, -0.68, 10.23], [-8.45, -0.6, 10.22], [-4.87, 2.91, 11.12], [-8.22, -2.73, 11.12], [-2.93, 3.77, 12.0], [-6.23, -1.94, 12.0], [-3.98, 0.0, 12.3], [-0.9, 0.0, 12.3], [-10.57, 0.0, 12.3], [-7.49, 0.0, 12.3], [-6.23, 1.94, 12.6], [-9.52, -3.77, 12.6], [-11.48, -2.94, 13.47], [-8.19, 2.76, 13.47], [-1.86, 0.66, 14.34], [-8.45, 0.66, 14.34], [-4.6, 3.45, 14.65], [-6.14, 0.78, 14.65], [-7.89, -2.26, 14.65], [-9.44, -4.93, 14.65], [-5.09, -1.28, 14.95], [-11.68, -1.28, 14.95], [-3.4, 0.0, 15.82], [-9.99, 0.0, 15.82], [-5.09, 1.28, 16.69], [-8.39, -4.43, 16.69], [-11.19, -3.45, 16.99], [-12.73, -0.78, 16.99], [-7.89, 2.26, 16.99], [-6.14, -0.78, 16.99], [-1.86, -0.66, 17.29], [-8.45, -0.66, 17.29], [-4.89, 2.94, 18.17], [-8.19, -2.76, 18.17], [-2.93, 3.77, 19.04], [-6.23, -1.94, 19.04], [-3.98, 0.0, 19.34], [-0.9, 0.0, 19.34], [-10.57, 0.0, 19.34], [-7.49, 0.0, 19.34], [-6.23, 1.94, 19.64], [-9.52, -3.77, 19.64], [-11.48, -2.94, 20.51], [-8.19, 2.76, 20.51], [-1.86, 0.66, 21.38], [-8.45, 0.66, 21.38], [-4.6, 3.45, 21.69], [-6.14, 0.78, 21.69], [-7.89, -2.26, 21.69], [-9.44, -4.93, 21.69], [-5.09, -1.28, 21.99], [-11.68, -1.28, 21.99], [-3.4, 0.0, 22.86], [-9.99, 0.0, 22.86], [-5.09, 1.28, 23.73], [-8.39, -4.43, 23.73], [-11.19, -3.45, 24.03], [-12.73, -0.78, 24.03], [-7.89, 2.26, 24.03], [-6.14, -0.78, 24.03], [-1.86, -0.66, 24.33], [-8.45, -0.66, 24.33], [-4.89, 2.94, 25.21], [-8.19, -2.76, 25.21], [-2.93, 3.77, 26.08], [-6.23, -1.94, 26.08], [-3.98, 0.0, 26.38], [-0.9, 0.0, 26.38], [-10.57, 0.0, 26.38], [-7.49, 0.0, 26.38], [-6.23, 1.94, 26.68], [-9.52, -3.77, 26.68], [-11.48, -2.94, 27.55], [-8.19, 2.76, 27.55], [-1.86, 0.66, 28.43], [-8.45, 0.66, 28.43], [-4.6, 3.45, 28.73], [-6.14, 0.78, 28.73], [-7.89, -2.26, 28.73], [-9.44, -4.93, 28.73], [-5.09, -1.29, 29.02], [-11.68, -1.28, 29.04], [-3.38, -0.03, 29.91], [-10.01, 0.04, 29.9], [-5.07, 1.26, 30.79], [-8.44, -4.4, 30.77], [-1.38, 2.23, 31.09], [-2.85, 4.93, 31.08], [-7.87, 2.28, 31.06], [-6.14, -0.82, 31.06], [-1.84, -0.66, 31.41], [-8.45, -0.63, 31.34], [-4.85, 2.96, 32.24], [-8.33, -2.72, 32.21], [-2.83, 3.79, 33.16], [-6.35, -2.02, 33.16], [-4.06, -0.23, 33.27], [-0.87, -0.03, 33.48], [-10.46, 0.21, 33.28], [-7.41, 0.02, 33.33], [-6.27, 1.95, 33.68], [-9.61, -3.75, 33.78], [-8.36, 2.45, 34.46], [-3.67, 4.76, 47.0], [-2.04, -0.01, 44.27], [-10.3, -4.77, 41.6], [-3.25, 4.98, 38.78], [-5.09, 4.53, 35.87], [-8.61, 1.91, 47.0], [-6.98, -2.86, 44.27], [-5.36, -1.92, 41.6], [-8.29, 2.25, 38.81], [-7.94, 0.08, 36.04], [-3.67, -0.94, 47.0], [-5.33, -0.01, 44.27], [-3.71, 0.94, 41.6], [-3.11, -0.54, 38.83], [-4.77, -1.38, 36.37], [-2.02, 1.91, 47.0], [-3.69, 2.85, 44.27], [-11.95, -1.92, 41.6], [-1.69, 2.2, 38.29], [-2.3, 1.88, 35.04], [-8.61, -3.8, 47.0], [-10.28, -2.86, 44.27], [-8.65, -1.92, 41.6], [-8.42, -3.56, 38.91], [-12.22, -0.16, 35.94], [-6.96, -0.94, 47.0], [-8.63, -0.01, 44.27], [-7.0, 0.94, 41.6], [-6.62, -0.56, 38.83], [-7.16, -3.47, 36.17], [-5.31, 1.91, 47.0], [-6.98, 2.85, 44.27], [-5.36, 3.79, 41.6], [-4.9, 2.25, 38.98], [-5.09, 1.58, 36.12], [-10.26, -0.94, 47.0], [-11.92, -0.01, 44.27], [-10.3, 0.94, 41.6], [-9.93, -0.64, 38.88], [-9.9, -2.13, 36.0]], "largest_force_eV_per_A": 0.058}, "notes_on_the_results": {"known_limit": "Against measurements of liquid metals on crystals with a gap, this method's works of separation did worse than predicting no change. They are those of ideal, clean faces, and can be many times the measured ones, above all on diamond, SiC and nitrides. ", "warnings": ["Alone, the slab of CaIr₂P₂ has states deep in its gap, as a face that isn't fully reconstructed does. Its bare levels, the dipole and the work may therefore be far from a real surface's, and so may the line-up where the crystals hardly bond.", "The joined cell has rearranged, moving an atom of In in In by 2.2 Å, and another search could end elsewhere.", "The calculated cell of In differs in shape from its measured one by over 5%, so the fit and the strains may not be the real crystal's.", "In the joined cell, through much of the slab of In, some distances between neighbours have changed by about 0.4 Å beyond any strain, so it may no longer have the structure that is named."]}, "run_times": ["structure search with the learned potential PET-MAD and D3 (160 atoms): 338 s on 16 vCPUs (AMD EPYC).", "r²SCAN+rVV10 potentials and edges of a bulk crystal in our DFT code (15 atoms): 7 s on 16 vCPUs (AMD EPYC).", "HSE06 band edges of a bulk crystal in our DFT code (15 atoms): 17 s on 60 vCPUs (AMD EPYC).", "r²SCAN+rVV10 relaxation of a slab in our DFT code, 3 runs (40 to 160 atoms): 34 to 983 s each on 16 vCPUs (AMD EPYC).", "r²SCAN+rVV10 single point of a slab in our DFT code, 2 runs (120 to 160 atoms): 148 to 507 s each on 60 vCPUs (AMD EPYC, Intel Xeon).", "r²SCAN+rVV10 single point of a slab in our DFT code (40 atoms): 35 s on 16 vCPUs (AMD EPYC)."]}